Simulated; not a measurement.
{"formula": "V4CrCo", "space_group": "P4/mmm", "property": "magnetic moments under pressure", "method": {"name": "r²SCAN, from cells of slightly less and more volume with the shape and atoms relaxed, at 0 K", "program": "dft", "known_error": "In our tests of r²SCAN on three strongly magnetic metals, the net moment's fall with pressure was within 12% of the measured one in two of them, but three times too small in YFe₂, and in 29 crystals whose d ln m/d ln V was 1 or more, another meta-GGA found no magnetic order in half, and typically differed by a factor of two in the rest."}, "notes": ["The remaining notes are on the crystal's structure and ground state.", "r²SCAN puts the magnetic metals Cr, Fe and Co too low in energy beside many of their compounds, so one that has been made can seem unstable, most of all where that element is among its competing phases.", "r²SCAN can give a metal moments that are too large, or that the real one lacks, and can choose the wrong order."], "structure": {"cell": {"a": 2.911, "c": 8.888}, "sites": [["V", "2g", 0, 0, 0.3367], ["V", "2h", 0.5, 0.5, 0.1624], ["Cr", "1a", 0, 0, 0], ["Co", "1d", 0.5, 0.5, 0.5]], "relaxed_in": "r²SCAN", "starting_structure": "a calculated one from the Alexandria database"}, "values": {"log_moment_slope_with_log_volume": 6.45, "hydrostatic_bulk_modulus_GPa": 168}, "ground_state": {"method": "r²SCAN", "program": "dft", "energy_above_hull_meV_per_atom": 50, "magnetic_order": "ferrimagnetic"}, "notes_on_the_results": {"notes": ["With 2% less and more volume (steps of 0.02 in ln V), and the shape and atoms relaxed, in the same magnetic order, the pressure changes by +3.50 and −3.23 GPa, which is a bulk modulus of 168 GPa. Each 1% of volume changes a by 0.29% and c by 0.41%.", "The integral of the spin density's size, which is 0.79 μB per atom, changes by −13.73% when squeezed and by +12.07% when stretched, so d ln m/d ln V is 6.45. The net moment changes by +0.005 and −0.011 μB per formula unit."]}, "run_times": {"this_property": ["r²SCAN relaxation in a fixed cell, 7 runs (6 atoms, 1,152 k-points, spin-polarised): from 15 s (2 steps) to 33 s (4 steps) on 16 vCPUs (Intel Xeon), summing to 2.7 min."]}}